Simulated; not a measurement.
{"formula": "BaZnP2O7", "space_group": "P-1", "property": "relaxed structure and ground state", "method": {"name": "r²SCAN", "program": "dft", "in_general": "The crystal is relaxed with density functional theory in a plane-wave PAW code, using r²SCAN, a meta-GGA functional, with spin. DFT starts from a learned potential's guess (PET-MAD or PET-OMat) where that lies near the starting structure, and from the starting structure too where the guess goes far. A few collinear magnetic orders are tried wherever a moment survives, and the relaxation keeps the starting symmetry unless such an order lowers it. All this is at 0 K, for perfectly ordered crystals, without zero-point energy, spin–orbit coupling, a Hubbard U or long-range dispersion forces."}, "values": {"volume_Å3_per_atom": 13.11, "density_g_per_cm3": 4.34, "formation_energy_eV_per_atom": -2.625, "cohesive_energy_eV_per_atom": 5.37, "band_gap_eV": 5.26, "least_direct_gap_eV": 5.26, "magnetic_order": "none"}, "structure": {"cell": {"a": 5.311, "b": 7.357, "c": 7.595, "alpha": 102.57, "beta": 92.5, "gamma": 94.11}, "sites": [["Ba", "2i", 0.2018, 0.2765, 0.4317], ["Zn", "2i", 0.2007, 0.1119, 0.8946], ["P", "2i", 0.2972, 0.7689, 0.2855], ["P", "2i", 0.2949, 0.6887, 0.8998], ["O", "2i", 0.0677, 0.8857, 0.2974], ["O", "2i", 0.1112, 0.8447, 0.9061], ["O", "2i", 0.2153, 0.5218, 0.7534], ["O", "2i", 0.2702, 0.6275, 0.0901], ["O", "2i", 0.2951, 0.6521, 0.426], ["O", "2i", 0.4315, 0.2311, 0.1031], ["O", "2i", 0.4559, 0.1087, 0.7033]], "relaxed_in": "r²SCAN", "starting_structure": "a measured one from the Crystallography Open Database", "before_relaxation": {"space_group": "P-1", "cell": {"a": 5.316, "b": 7.309, "c": 7.579, "alpha": 102.68, "beta": 92.13, "gamma": 94.08}, "sites": [["Ba", "2i", 0.2067, 0.2754, 0.4304], ["Zn", "2i", 0.204, 0.1113, 0.8931], ["P", "2i", 0.2926, 0.7691, 0.2865], ["P", "2i", 0.2939, 0.6866, 0.9006], ["O", "2i", 0.0631, 0.8865, 0.2984], ["O", "2i", 0.1105, 0.8422, 0.9039], ["O", "2i", 0.219, 0.516, 0.7547], ["O", "2i", 0.2679, 0.6269, 0.0913], ["O", "2i", 0.2895, 0.652, 0.4279], ["O", "2i", 0.4336, 0.2314, 0.1021], ["O", "2i", 0.4628, 0.107, 0.7022]]}}, "measured": ["Measured at an unlisted temperature: a = 5.316 Å, b = 7.309 Å, c = 7.579 Å, α = 102.68°, β = 92.13° and γ = 94.08° (Zhurnal Neorganicheskoi Khimii 36, 847, 1991; COD 1535769). The relaxed volume is 0.8% larger. In the measured cell, the relaxed fractional coordinates put every atom within 0.06 Å of its measured place."], "notes_on_the_results": {"notes": ["Relaxed BaZnP₂O₇: space group P-1, 22 atoms in the primitive cell, 13.11 Å³ per atom, 4.34 g/cm³", "Neighbours: Ba has 10 O at 2.70 to 3.19 Å [1 more O at 3.47 Å]. Zn has 5 O (4 at 1.96 to 2.03 and 1 at 2.28 Å) [distorted ZnO₅ square pyramid]. P1 and P2 have 4 O at 1.49 to 1.61 Å. O1 has 1 P at 1.54 Å, 1 Zn at 2.00 Å (P–O–Zn 129°) and 2 Ba at 2.86 and 2.96 Å. O2 has 1 P at 1.55 Å, 2 Zn at 2.01 and 2.28 Å and 1 Ba at 2.93 Å. O3 has 1 P at 1.49 Å and 2 Ba at 2.70 and 3.19 Å. O4 has 2 P at 1.61 Å (125° apart). O5 has 1 P at 1.51 Å and 3 Ba (1 at 2.78, 1 at 2.81 and 1 at 2.93 Å). O6 and O7 have 1 P at 1.52 to 1.53 Å, 1 Zn at 1.96 to 2.03 Å (P–O–Zn 127 to 128°) and 1 Ba at 2.79 to 2.95 Å. The shortest Zn–Zn distance is 3.28 Å, Ba–P 3.43 Å and Ba–Zn 3.80 Å.", "Formation energy: −2.625 eV per atom, from bcc Ba (space group Im-3m), hcp Zn (space group P6_3/mmc), black P (space group Cmce; measured enthalpies usually start from red P or else from white P, which lies higher) and O₂ molecules.", "Magnetism: no moments survive from a start with parallel spins.", "Band gap (r²SCAN): 5.26 eV, direct, at Γ."]}, "run_times": {"this_calculation": ["The learned potential PET-MAD, first guess at the structure, which DFT may not use (22 atoms): 26 s on 4 vCPUs (Intel Xeon).", "r²SCAN single point, 2 runs (22 atoms): 10 s (36 k-points, spin-polarised) and 13 s (140 k-points) on 16 vCPUs (AMD EPYC).", "r²SCAN relaxation (22 atoms, 36 k-points, 7 steps): 12 s on 16 vCPUs (AMD EPYC).", "r²SCAN single point with band energies (22 atoms, 36 k-points, bands at 100 k-points): 15 s on 16 vCPUs (AMD EPYC).", "r²SCAN single point with band energies (22 atoms, 36 k-points, bands at 7 k-points): 18 s on 4 vCPUs (AMD EPYC).", "Together these used 16 vCPU-minutes."]}}